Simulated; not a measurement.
{"formula": "Sc2RhZn3", "space_group": "R-3m", "property": "orbital make-up of the electronic states", "method": {"name": "r²SCAN, with Löwdin's projections of the states", "program": "our DFT code", "known_error": "In our tests on 61 crystals, our DFT code and VASP agreed within 0.05 eV on a centre and 1 point on a share nine times in ten, but another choice of orbitals often changes a share by 10 to 60% of itself, and typically moves a centre by 0.1 eV, or by 0.3 for an early metal's d and 0.7 for a metal's p."}, "notes": ["Our DFT code projects the states on free atoms' orbitals, made orthogonal by Löwdin's method, and our own script averages over energy, so counts and shares are approximate.", "A shell's centre is the mean energy of the middle 80% of its filled states, over all its element's atoms, and its marks are the means around their 10% and 90% points. Its count includes its share of the bonds, so a formally empty shell has one too.", "In our tests against measurement (in arXiv:1505.05245 and arXiv:2007.11150), r²SCAN put the d states of Zn and Cd 1.6 to 3.2 eV too high.", "Energies are from the Fermi level, and states are counted down to −12 eV, or −17 for Sc 3d and Zn 3d. A shell may have gaps between its marks, so its centre is a mean and needn't be a level. Weight in a distant band can pull a mark far out, and the centre too.", "Densities of states are of both spins, and are converged to about 5%, except beside narrow peaks and in dips. Those at the Fermi level are averaged over about 0.1 eV, so beside a steep edge they take in its tail.", "The rest of the states lies in shells that aren't named, such as most elements' outer s, or in no orbital, as between the atoms. Most metals' empty p shells aren't projected on, so their neighbours' counts and shares take in part of that weight.", "The d shell of Sc is wide enough to take in part of the neighbours' states, so its weight in the filled states and at the Fermi level can be too high."], "structure": {"cell": {"a": 5.1, "c": 12.97}, "sites": [["Sc", "6c", 0, 0, 0.3747], ["Rh", "3a", 0, 0, 0], ["Zn", "9d", 0.5, 0, 0.5]], "relaxed_in": "r²SCAN", "starting_structure": "a calculated one from the Alexandria database"}, "values": {"filled_shells": {"Sc 3d": {"electrons_per_atom": 2.0, "centre_eV": -1.81, "lower_mark_eV": -5.2, "upper_mark_eV": -0.2}, "Rh 4d": {"electrons_per_atom": 8.6, "centre_eV": -2.7, "lower_mark_eV": -4.2, "upper_mark_eV": -1.5}, "Zn 3d": {"electrons_per_atom": 9.9, "centre_eV": -7.43, "lower_mark_eV": -8.0, "upper_mark_eV": -7.0}}, "states_at_the_fermi_level_per_eV_per_atom": 0.7, "mean_states_per_eV_per_atom_in_ranges_from_the_fermi_level": {"−1.5 to 0 eV": 0.51, "−0.3 to 0 eV": 0.62, "0 to 0.3 eV": 0.78, "0 to 1.5 eV": 0.81}, "shares_at_the_fermi_level_percent": {"Sc 3d": 48, "Rh 4d": 17, "Zn 3d": 2, "the rest": 34}, "states_at_the_fermi_level_per_eV_per_atom_of_its_element": {"Sc 3d": 0.99, "Rh 4d": 0.7, "Zn 3d": 0.022}}, "ground_state": {"method": "r²SCAN", "program": "our DFT code", "energy_above_hull_meV_per_atom": 44, "magnetic_order": "none"}, "notes_on_the_results": {"notes": ["Within 1.5 eV of the Fermi level the density of states, per eV and atom and averaged over about 0.1 eV, is highest (1.11) at +0.55 eV. It stays above half of that from −0.38 to +1.18 eV. Within 1.5 eV of the Fermi level it is lowest (0.34) at −1.25 eV."]}, "run_times": {"this_property": ["Our DFT code, r²SCAN single point with density of states (6 atoms, 9×9×9 k-mesh, 16×16×16 k-mesh for the density of states): 12 s on 16 vCPUs (AMD EPYC)."]}}